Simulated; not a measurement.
{"formula": "LiUCl4", "space_group": "I4_1/a", "property": "effective masses", "method": {"name": "r²SCAN+U without spin–orbit coupling or phonons, as the bare bands' conductivity masses, averaged over each edge's carriers at 300 K", "program": "The DFT code and BoltzTraP2 26.3.1"}, "notes": ["A carrier's mass is the harmonic mean over directions.", "The distance to the next band is the least at one k-point, among the states within 0.1 eV of the edge.", "A density-of-states mass is that of one band with both spins which would hold as many carriers.", "Spin–orbit coupling splits a degenerate valence top, and can make the holes' density-of-states mass lighter.", "The moments are held in their order, which a real crystal may have lost at 300 K. Another order, even of nearly the same energy, can halve or double a heavy mass.", "These masses can depend strongly on the U, and with the same U two codes differed by a quarter in one of our tests. Real carriers in such a crystal may hop as small polarons, which are left out.", "In reality an actinide's 5f bands are much changed by spin–orbit coupling and by correlation, which are left out, so the figures for any edge that is made of them are only a rough guide.", "Coordinates of k are in the reciprocal axes of the conventional cell.", "The remaining notes are on the crystal's structure and ground state.", "The ground state's moments on uranium are the spins alone, without the orbital moments that spin–orbit coupling brings. The real moments on uranium, and their order, may be quite different, or they may vanish.", "In our tests on UO₂, CeO₂ and CeF₃, the gap in r²SCAN+U was about 1 to 3 eV too narrow (against the measured gaps in Chen and Kaltsoyannis, J. Phys. Chem. C 126, 11426, 2022; Lukens et al., Chemical Science, 2023; and Itoh et al., Journal of Luminescence, 2009).", "With spin–orbit coupling a gap in r²SCAN+U is usually too narrow, so it needn't be nearer the real one than the gap without.", "r²SCAN+U can choose the wrong magnetic order, or give one to a crystal that really has none."], "caution": "Some of these results are doubtful; see the notes after them.", "structure": {"origin_choice": 2, "cell": {"a": 6.567, "c": 13.614}, "sites": [["Li", "4a", 0, 0.25, 0.125], ["U", "4b", 0, 0.25, 0.625], ["Cl", "16f", 0.1691, 0.0241, 0.7915]], "relaxed_in": "r²SCAN+U (U = 1 eV on uranium)", "starting_structure": "a calculated one from the Alexandria database"}, "values": {"electron_mass_mₑ": 26, "electron_masses_by_direction_mₑ": {"in the ab plane": 36, "along c": 17}, "electron_density_of_states_mass_mₑ": 7.9, "effective_density_of_conduction_states_at_300_K_per_cm3": 5.6e+20, "conduction_bottom_at": "Γ", "distance_to_the_next_conduction_band_of_its_spin_eV": 0.0, "distance_to_the_conduction_bottom_of_the_other_spin_eV": 0.83, "hole_mass_mₑ": 28, "hole_masses_by_direction_mₑ": {"in the ab plane": 32, "along c": 22}, "hole_density_of_states_mass_mₑ": 16, "effective_density_of_valence_states_at_300_K_per_cm3": 1.6e+21, "valence_top_at": "zone-boundary point k = (0, 0, 1)", "distance_to_the_next_valence_band_of_its_spin_eV": 0.0, "distance_to_the_valence_top_of_the_other_spin_eV": 2.78}, "ground_state": {"method": "r²SCAN+U", "program": "dft", "energy_above_hull_meV_per_atom": 16, "magnetic_order": "ferromagnetic"}, "notes_on_the_results": {"notes": ["Two bands of one spin meet at the valence top, to within 5 meV."], "on_the_method": {"known_error": "We have no test on magnets or on bands as narrow as its electrons' and holes', whose masses depend strongly on the functional and the U, and whose real carriers often hop as small polarons."}}, "run_times": {"this_property": ["r²SCAN+U single point with band energies, 4 runs (12 atoms, 128 k-points, spin-polarised): from 28 s (bands at 34 k-points) to 96 s (bands at 320 k-points) on 16 vCPUs (Intel Xeon), summing to 3.8 min.", "BoltzTraP2, band interpolation and Boltzmann transport (12 atoms, 14 bands, 111 irreducible k-points): 4 s on 4 vCPUs (AMD EPYC).", "Together these used 61 vCPU-minutes."]}}